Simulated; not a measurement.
{"formula": "LiYI3", "space_group": "P2_1/m", "property": "refractive index and optical absorption", "method": {"name": "r²SCAN+rVV10 by independent particles, moved to HSE06's gap, without excitons, local fields, phonons or spin–orbit coupling", "program": "dft", "known_error": "We have no test on magnets, and in our tests on 54 other crystals with direct gaps over 1.2 eV, it missed the refractive index measured below the gap by 3% on average."}, "notes": ["In a magnet one shift for all transitions is crude, and those within an ion's own shell, which colour many such crystals, are missing. If p, d or f levels of I form a band edge, spin–orbit coupling mixes them, which can brighten a weak or forbidden transition, though not one that parity forbids, and can shrink the spread between polarisations.", "The onsets share the error of HSE06's gap. We have no test on such magnets, and in our tests on 44 magnetic insulators of 3d metals HSE06 missed the measured gap by 0.7 eV on average.", "The remaining notes are on the crystal's structure and ground state.", "Without a U, the gap in r²SCAN+rVV10 of a compound with moments on an open d shell can be several times too narrow.", "r²SCAN+rVV10 can choose the wrong magnetic order, or give one to a crystal that really has none."], "caution": "Some of these results are doubtful; see the notes after them.", "structure": {"cell": {"a": 7.981, "b": 4.19, "c": 10.28, "beta": 92.85}, "sites": [["Li", "2e", 0.1124, 0.25, 0.3887], ["Y", "2e", 0.4293, 0.25, 0.8653], ["I", "2e", 0.1014, 0.25, 0.6639], ["I", "2e", 0.4453, 0.25, 0.3305], ["I", "2e", 0.7862, 0.25, -0.0068]], "relaxed_in": "r²SCAN+rVV10", "starting_structure": "a calculated one from the Alexandria database"}, "values": {"refractive_index_at_long_wavelengths": 2.5, "electronic_permittivity": 6.24, "refractive_index_at_589_nm": 2.0, "refractive_index_at_589_nm_by_polarisation": {"along b": 1.85, "at 34° from a": 1.96, "at 31° from c": 2.2}, "birefringence_at_long_wavelengths": 0.746, "birefringence_at_589_nm": 0.359, "abbe_number": null, "onset_of_direct_absorption_at_1_per_μm_eV": 1.04, "onset_above_band_gap_eV": 0.15, "onset_of_direct_absorption_at_10_per_μm_eV": 1.07, "direct_absorption_at_589_nm_per_μm": 4.3, "efficiency_of_an_ideal_solar_cell_0.5_μm_thick_by_direct_absorption_percent": 25.4}, "ground_state": {"method": "r²SCAN+rVV10", "program": "dft", "energy_above_hull_meV_per_atom": 50, "magnetic_order": "antiferromagnetic"}, "notes_on_the_results": {"notes": ["Every transition is moved up by 0.34 eV, which makes the least direct gap 0.92 eV, as in HSE06. The band gap in HSE06 is 0.89 eV, and without phonons nothing is absorbed between the two.", "The transition across r²SCAN+rVV10's least direct gap is forbidden or nearly so: its Kane energy 2|p|²/m is under 0.01 eV. No transition at that point up to 3.0 eV higher has a mean Kane energy of 1 eV.", "Some polarisation reaches 1 per μm at 1.03 eV, and at 1.62 eV all of them do, a spread of 0.59 eV. The first polarisation lies along b and the last along c, 90° apart.", "Up to 8 eV, the mean ε₂, smoothed by 0.1 eV, has peaks of 6.6 at 1.1 eV, 1.6 at 2.0 eV, 3.8 at 2.9 eV and 7.5 at 6.8 eV.", "Light of 589 nm lies above the direct gap, so the index there is the real part of a complex one, which we haven't tested and which can change fast with the wavelength. The mean index rises by 0.0622 from 656 to 486 nm, for an Abbe number of 16.2, which doesn't count, since the crystal absorbs at or near those wavelengths.", "Sunlight (AM1.5G) offers 52.1 mA/cm² above the band gap of 0.89 eV, of which a film 500 nm thick on a mirror, with no reflection at its front, absorbs 46.2. With only the radiative loss of a perfect absorber with that gap, a film's efficiency would be 25.4%."]}, "run_times": {"this_property": ["HSE06 single point with band energies (20 atoms, 15 k-points, bands at 7 k-points, spin-polarised): 92 s on 32 vCPUs (Intel Xeon).", "r²SCAN+rVV10 single point with independent-particle optics (20 atoms, 60 k-points, 30-point k-mesh for the optics, 267 bands, k·p interpolation between the k-points, spin-polarised): 2.4 min on 16 vCPUs (Intel Xeon).", "r²SCAN+rVV10 single point with independent-particle optics (20 atoms, 60 k-points, 1 k-point for the optics, 54 empty bands, spin-polarised): 89 s on 16 vCPUs (Intel Xeon).", "Together these used 1.9 vCPU-hours."]}}